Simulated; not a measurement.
{"formula": "LaP5O14", "space_group": "Pmna", "property": "effective masses", "method": {"name": "r²SCAN without spin–orbit coupling or phonons, as the bare bands' conductivity masses, averaged over each edge's carriers at 300 K", "program": "The DFT code and BoltzTraP2 26.3.1"}, "notes": ["A carrier's mass is the harmonic mean over directions.", "The distance to the next band is the least at one k-point, among the states within 0.1 eV of the edge.", "A density-of-states mass gives the effective density of states at 300 K, and can lie under the conductivity mass where a band isn't parabolic.", "Values are capped at 50 mₑ. A heavier mass is only rough, and the interpolation's noise can make it far too light.", "Coordinates of k are in the reciprocal axes of the conventional cell.", "The remaining notes are on the crystal's structure and ground state.", "The gap in r²SCAN is typically 20 to 30% too narrow, by our tests."], "caution": "Some of these results are doubtful; see the notes after them.", "values": {"electron_mass_mₑ": "over 50", "electron_masses_by_direction_mₑ": {"along b": "over 50", "along c": "over 50", "along a": "over 50"}, "electron_density_of_states_mass_mₑ": "over 50", "conduction_bottom_at": "zone-boundary point k = (0, 0.5, 0.5)", "distance_to_the_next_conduction_band_eV": 0.0, "hole_mass_mₑ": 25, "hole_masses_by_direction_mₑ": {"along a": 19, "along c": 26, "along b": 39}, "hole_density_of_states_mass_mₑ": 10, "effective_density_of_valence_states_at_300_K_per_cm3": 8.5e+20, "valence_top_at": "Γ", "distance_to_the_next_valence_band_eV": 0.0}, "structure": {"cell": {"a": 13.205, "b": 8.855, "c": 9.172}, "sites": [["La", "4h", 0, 0.2231, 0.1893], ["P", "4e", 0.2066, 0, 0], ["P", "4f", 0.177, 0.5, 0], ["P", "4h", 0, 0.1871, 0.7516], ["P", "8i", 0.1635, 0.2645, 0.5507], ["O", "4h", 0, 0.0349, 0.6848], ["O", "4h", 0, 0.2105, 0.9108], ["O", "8i", 0.0935, 0.2861, 0.687], ["O", "8i", 0.1131, 0.2755, 0.4088], ["O", "8i", 0.1226, 0.4188, 0.1166], ["O", "8i", 0.1533, 0.0862, 0.1143], ["O", "8i", 0.2157, 0.1097, 0.5852], ["O", "8i", 0.2449, 0.3879, 0.5829]], "relaxed_in": "r²SCAN", "starting_structure": "a calculated one from the Materials Project"}, "ground_state": {"method": "r²SCAN", "program": "dft", "energy_above_hull_meV_per_atom": 0, "magnetic_order": "none"}, "notes_on_the_results": {"notes": ["The conduction band comes within 0.02 eV of its bottom at Γ too.", "Electrons, whose edge lies at the zone-boundary point k = (0, 0.5, 0.5): 1100 mₑ along b, 1400 along c and 1700 along a, with a harmonic mean of 1300. Their band comes within 0.02 eV of that edge at Γ, where the gap counts as direct. Their density-of-states mass, with all bands and valleys, is 56 mₑ. Two bands meet at the edge, to within 5 meV.", "A check of the slopes at some points suggests that the interpolation makes the electrons about 9% too heavy."], "on_the_method": {"known_error": "We have no test on bands as narrow as its electrons' and holes', whose masses depend strongly on the functional, and whose real carriers often hop as small polarons."}}, "run_times": {"this_property": ["r²SCAN single point with band energies, 7 runs (80 atoms, 8 k-points): from 9 s (bands at 1 k-point) to 3.1 min (bands at 160 k-points) on 16 vCPUs (AMD EPYC), summing to 13 min.", "BoltzTraP2, band interpolation and Boltzmann transport (80 atoms, 45 bands, 50 irreducible k-points): 7 s on 4 vCPUs (AMD EPYC).", "Together these used 3.6 vCPU-hours."]}}